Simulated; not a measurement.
{"formula": "Ag2InBSe4", "space_group": "I-4", "property": "infrared spectrum", "method": {"name": "r²SCAN, from the harmonic vibrations at Γ and the Born charges", "program": "dft", "known_error": "In our tests of r²SCAN on 200 measured infrared and Raman lines of 41 crystals, half of the frequencies were within 1.6% and nine in ten within 7%, soft ones worst, but no intensity was compared with a measurement."}, "notes": ["By symmetry, the optical modes are 3A, seen in Raman spectra alone; and 6B + 6E, seen in both Raman and infrared spectra.", "Only a few kinds of bond are examined in naming a mode's motion, so it may also stretch others.", "The lines are at their harmonic, transverse frequencies. Stability away from Γ wasn't calculated. Intensities are areas, averaged over directions and for a mole of the formula as it's written. A relative one has the largest as 100, and is null where symmetry forbids the line. Brackets give the direction of the field that is absorbed. Only the main shares of the kinetic energy are given.", "The remaining notes are on the crystal's structure and ground state.", "r²SCAN puts Cu's and Ag's filled d levels too high, so such a compound's gap is typically 0.6 to 1.1 eV too narrow, and can close."], "caution": "Some of these results are doubtful; see the notes after them.", "values": {"infrared_active_lines": 12, "strongest_line_cm-1": 530, "its_intensity_km_per_mol": 885, "total_intensity_km_per_mol": 1787, "highest_polar_longitudinal_frequency_cm-1": 543, "lines": [{"frequency_cm-1": 19, "symmetry": "E (⊥ c)", "relative_intensity": 0, "raman_active": true, "kinetic_energy": "Ag 63%, Se 30%"}, {"frequency_cm-1": 57, "symmetry": "B (∥ c)", "relative_intensity": 0, "raman_active": true, "kinetic_energy": "Ag 90%"}, {"frequency_cm-1": 61, "symmetry": "B (∥ c)", "relative_intensity": 0, "raman_active": true, "kinetic_energy": "Ag 48%, In 34%, Se 18%"}, {"frequency_cm-1": 84, "symmetry": "E (⊥ c)", "relative_intensity": 2, "raman_active": true, "kinetic_energy": "Ag 52%, In 29%, Se 18%"}, {"frequency_cm-1": 125, "symmetry": "E (⊥ c)", "relative_intensity": 23, "raman_active": true, "kinetic_energy": "Se 54%, Ag 32%", "motion": "stretches Ag–Se"}, {"frequency_cm-1": 147, "symmetry": "B (∥ c)", "relative_intensity": 16, "raman_active": true, "kinetic_energy": "Se 53%, Ag 23%, In 23%", "motion": "stretches Ag–Se"}, {"frequency_cm-1": 158, "symmetry": "A", "relative_intensity": null, "raman_active": true, "kinetic_energy": "Se 100%", "motion": "bends BSe₄ groups"}, {"frequency_cm-1": 166, "symmetry": "E (⊥ c)", "relative_intensity": 7, "raman_active": true, "kinetic_energy": "Se 68%, Ag 19%", "motion": "stretches Ag–Se"}, {"frequency_cm-1": 172, "symmetry": "A", "relative_intensity": null, "raman_active": true, "kinetic_energy": "Se 100%", "motion": "turns BSe₄ groups"}, {"frequency_cm-1": 185, "symmetry": "B (∥ c)", "relative_intensity": 2, "raman_active": true, "kinetic_energy": "Se 92%", "motion": "bends BSe₄ groups"}, {"frequency_cm-1": 219, "symmetry": "E (⊥ c)", "relative_intensity": 12, "raman_active": true, "kinetic_energy": "Se 76%, In 23%", "motion": "bends BSe₄ groups"}, {"frequency_cm-1": 224, "symmetry": "B (∥ c)", "relative_intensity": 5, "raman_active": true, "kinetic_energy": "Se 76%, In 22%", "motion": "bends BSe₄ groups"}, {"frequency_cm-1": 229, "symmetry": "A", "relative_intensity": null, "raman_active": true, "kinetic_energy": "Se 100%", "motion": "stretches B–Se symmetrically"}, {"frequency_cm-1": 511, "symmetry": "B (∥ c)", "relative_intensity": 34, "raman_active": true, "kinetic_energy": "B 95%", "motion": "stretches B–Se antisymmetrically"}, {"frequency_cm-1": 530, "symmetry": "E (⊥ c)", "relative_intensity": 100, "raman_active": true, "kinetic_energy": "B 94%", "motion": "stretches B–Se antisymmetrically"}]}, "structure": {"cell": {"a": 5.929, "c": 10.691}, "sites": [["Ag", "2a", 0, 0, 0], ["Ag", "2c", 0, 0.5, 0.25], ["In", "2b", 0, 0, 0.5], ["B", "2d", 0, 0.5, 0.75], ["Se", "8g", 0.2073, 0.2938, 0.8573]], "relaxed_in": "r²SCAN", "starting_structure": "a calculated one, made by putting other elements into a structure from the Materials Project or the Crystallography Open Database and relaxing it with the learned potential PET-OMat"}, "ground_state": {"method": "r²SCAN", "program": "dft", "energy_above_hull_meV_per_atom": 32, "magnetic_order": "none"}, "notes_on_the_results": {"notes": ["The Born charges, as means over directions and each element's atoms, are 1.22 for Ag, 2.96 for In, 1.81 for B and −1.80 for Se. A line's dipole needn't follow from the mean Born charges, since their principal values run from 0.80 to 1.47 for Ag and from −2.63 to −1.21 for Se.", "The lowest vibration at Γ, at 19 cm⁻¹, is too near zero to tell whether the crystal would distort."]}, "run_times": {"this_property": ["r²SCAN DFPT Γ-point phonons, permittivity and Born charges with their ground state (8 atoms, 128 k-points, 432-point k-mesh for the density and further k-points of its own for the field's response): 98 s on 16 vCPUs (AMD EPYC)."]}}